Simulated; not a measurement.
{"formula": "PrIrGe2", "space_group": "Immm", "property": "Mössbauer parameters", "of": {"nucleus": "193Ir"}, "method": {"name": "r²SCAN", "program": "our DFT code", "known_error": "These runs use's own PAW data, which differ from the ground state's."}, "notes": ["Spin–orbit coupling is left out, which can move the gradients at and beside Ir. In our tests it moved some heavy elements' by next to nothing, and Bi's in Bi₂Se₃ by over half.", "Where the asymmetry is near 1, the signs and Vzz's axis say little.", "The remaining notes are on the crystal's structure and ground state.", "Pr is calculated as trivalent, with its 4f electrons held in the core, so their moment and levels are left out. Its PAW file is pslibrary's, regenerated with an added f projector that was set by agreement with VASP.", "The ground state's values with spin–orbit coupling are our DFT code's without it, plus the changes that VASP finds in r²SCAN, since our DFT code can't add it with our PAW files that hold 4f electrons in the core."], "structure": {"cell": {"a": 4.401, "b": 8.98, "c": 16.279}, "sites": [["Pr", "4g", 0, 0.2416, 0], ["Pr", "4i", 0, 0, 0.2069], ["Ir", "8l", 0, 0.2465, 0.3534], ["Ge", "4i", 0, 0, 0.4216], ["Ge", "4j", 0.5, 0, 0.0773], ["Ge", "8l", 0, 0.3444, 0.1989]], "relaxed_in": "r²SCAN", "starting_structure": "a calculated one from the Materials Project"}, "values": {"sites": {"Ir": {"isomer_shift_mm_per_s": 0.07, "quadrupole_splitting_mm_per_s": -2.77, "Vzz_1e21_V_per_m2": -16.0, "asymmetry": 0.87, "Vzz_axis": "at 40° to its shortest bond (to Ge)"}}}, "ground_state": {"method": "r²SCAN", "program": "our DFT code", "energy_above_hull_meV_per_atom": 5, "magnetic_order_without_4f_moments": "none"}, "notes_on_the_results": {"notes": ["The parameters are for atoms at rest. Velocities are for the γ ray of 73 keV. The splitting has the sign of eQVzz, for the ground level's tabulated quadrupole moment Q of +751 mb (Stone, IAEA, INDC(NDS)-0833, 2021).", "By Löwdin's projections in our DFT code, Ir's d orbitals hold 8.08 electrons, and dxy + dx²−y² − (dxz + dyz)/2 − dz² is −0.03, with z along the axis of Vzz. These counts move charge from anions to cations, so they compare only between sites with like neighbours, and to about 0.03 electron. A positive imbalance makes Vzz more positive, but uneven p orbitals, which aren't counted, often outweigh it.", "The isomer shift is against Ir metal, from the density at the nucleus by a straight line that is fitted to the measured shifts of 7 sites. So few sites make the known error itself unsure, and five of them are complex ions, which we calculated in salts of our own choice. Any hyperfine field from the 4f moments of Pr is left out.", "The remaining notes are on the crystal's structure and ground state.", "The crystal lies 5 meV per atom above another structure of this formula, one built by analogy with a form of PrCoGe₂, in space group Cmcm."]}, "run_times": {"this_property": ["Our DFT code, r²SCAN single point with electric field gradients (16 atoms, 648 k-points): 4.5 min on 4 vCPUs (Intel Xeon).", "Our DFT code, r²SCAN single point with electric field gradients on a coarser k-mesh as a check (16 atoms, 288 k-points): 82 s on 4 vCPUs (Intel Xeon).", "Our DFT code, r²SCAN single point (16 atoms, 288 k-points): 22 s on 16 vCPUs (AMD EPYC).", "Together these used 29 vCPU-minutes."]}}